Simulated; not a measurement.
{"material": "amorphous Sb₂₂Te₇₈", "nominal_atomic_percent": {"Sb": 22.0, "Te": 78.0}, "how_its_cells_were_made": "A learned potential (a NEP) cooled 6 melts of about 100 atoms (starting temperature 1200 K) at 0.7 to 6.3 K/ps, under 0.3 GPa, and another, PET-MAD, annealed them. VASP, in r²SCAN+rVV10 without spin, then relaxed each glass's atoms and volume at 0 K. The melts were cooled under a load, which was chosen to bring six trial glasses near their measured densities. So fast a quench leaves more disorder than a real glass has, and the composition may really crystallise or unmix.", "cell": "Number 3 of 6. One cell's values scatter about the glass's.", "atoms_in_the_cell": {"Sb": 22, "Te": 78}, "structure": {"method": "A learned potential's quench, last relaxed in r²SCAN+rVV10 by our DFT code.", "cubic_cell_side_angstrom": 15.247, "positions_angstrom": {"Sb": [[1.47, 0.17, 8.46], [0.24, 1.39, 12.51], [3.89, 4.91, 0.26], [2.7, 12.8, 3.83], [9.91, 1.41, 9.57], [14.72, 10.21, 12.04], [12.44, 3.81, 3.63], [7.43, 6.78, 14.26], [4.41, 3.77, 8.86], [6.38, 1.29, 11.18], [3.91, 7.78, 11.78], [12.87, 10.85, 0.1], [11.15, 7.29, 12.97], [11.73, 15.17, 4.14], [12.77, 0.97, 0.68], [0.34, 6.68, 2.1], [3.79, 6.81, 4.47], [3.78, 9.03, 0.28], [4.29, 9.26, 7.86], [9.36, 7.79, 8.86], [11.14, 8.51, 4.79], [11.44, 6.87, 1.13]], "Te": [[1.36, 14.46, 11.13], [7.85, 9.63, 10.68], [5.12, 12.47, 10.31], [5.03, 1.86, 2.3], [6.89, 11.2, 8.57], [5.34, 7.0, 1.69], [1.9, 6.66, 14.6], [13.77, 15.02, 7.79], [13.01, 8.73, 2.6], [15.24, 14.9, 14.78], [13.91, 8.43, 14.19], [5.34, 4.41, 5.84], [5.4, 5.2, 13.04], [5.64, 9.37, 13.41], [14.92, 5.5, 4.84], [1.72, 11.17, 13.6], [12.16, 3.59, 12.95], [9.11, 2.17, 12.75], [14.12, 9.9, 7.91], [6.01, 8.72, 5.42], [10.3, 1.19, 6.77], [13.8, 2.4, 6.89], [1.83, 12.64, 7.8], [5.31, 14.98, 13.35], [11.85, 8.82, 10.67], [10.84, 15.07, 13.27], [2.75, 2.37, 13.48], [11.58, 4.03, 10.18], [9.86, 10.24, 7.4], [9.82, 9.41, 14.23], [5.48, 7.21, 9.45], [14.67, 11.9, 4.04], [13.57, 6.28, 10.11], [9.19, 13.71, 5.1], [3.83, 13.43, 1.28], [3.64, 2.08, 4.8], [2.17, 8.88, 3.14], [0.36, 11.45, 0.85], [7.41, 2.25, 14.99], [7.14, 15.24, 3.47], [2.5, 4.15, 11.07], [9.96, 6.21, 3.45], [8.03, 6.97, 6.31], [12.82, 12.53, 13.0], [11.99, 13.7, 1.72], [8.44, 4.56, 0.8], [8.7, 6.13, 11.79], [2.18, 3.8, 7.16], [0.67, 8.23, 10.25], [7.08, 12.87, 13.38], [7.81, 11.3, 1.47], [14.18, 1.56, 3.2], [13.33, 4.7, 1.08], [14.78, 12.22, 9.41], [2.43, 0.79, 0.89], [10.24, 11.18, 11.68], [7.89, 14.55, 9.96], [10.66, 5.26, 7.39], [3.07, 10.38, 10.49], [12.32, 15.04, 10.28], [10.33, 1.96, 2.68], [2.21, 7.41, 7.0], [9.13, 13.69, 15.07], [14.46, 5.16, 12.52], [10.91, 12.37, 9.07], [4.67, 12.82, 5.91], [5.17, 10.86, 2.23], [1.94, 4.5, 3.03], [12.63, 11.26, 5.83], [7.81, 2.77, 6.19], [8.99, 11.08, 3.95], [0.27, 3.25, 9.15], [0.83, 9.6, 5.59], [12.88, 6.89, 6.53], [6.05, 0.05, 6.08], [4.47, 0.9, 8.93], [8.04, 3.82, 8.73], [1.63, 15.23, 4.69]]}}, "density": {"method": "The volume that VASP's r²SCAN+rVV10 gave after the learned potential's quench.", "known_error": "It was about 4% under the measured density in 32 chalcogenide glasses and films.", "g_per_cm3": 5.92}, "thermal_conductivity": {"method": "Calculated by the harmonic theory of Allen and Feldman, in r²SCAN+rVV10 without spin, by our plane-wave PAW DFT code. That relaxed the cell's atoms again at its volume, to 0.003 eV/Å, and found its force constants by perturbation theory, at 300 eV and Γ. They were interpolated to 4×4×4 wavevectors. The long-ranged forces of the Born charges are left out in this cell, where the filled and empty levels at that k-point, which may be a defect's, lie within 0.5 eV, and the levels there are smeared by 0.05 eV. A mode's diffusivity sums its couplings to the others by the heat flux, and we gave that sum's delta function a Gaussian's standard deviation of 0.26 meV, which is four spacings of the lower half of the modes. The modes have Bose–Einstein statistics, and the structure is frozen at every temperature. Anharmonicity, the long free paths of sound waves, any electrons' heat and a film's interfaces are left out.", "known_error": "It usually reads low, and it failed its check on changes. For about 35 chalcogenide glasses and films at room temperature, it gave a median of about 0.75 of the measured value, and 0.6 to 1.15 for eight in ten. Most bulk selenides read about 0.7, as did Ge₂Sb₂Te₅, the best-measured film, while one laboratory's films and two Te-rich glasses mostly read high. It followed the changes among bulk Ge–Ga–Se glasses, but among like tellurides it did worse than assuming none. Other temperatures are unchecked, and many such glasses soften or crystallise below 600 K.", "cautions": ["Some of these results are doubtful; see the notes after them."], "at_300_k_w_per_m_k": 0.167, "along_x_y_and_z_at_300_k_w_per_m_k": [0.186, 0.148, 0.167], "by_temperature_w_per_m_k": {"100 K": 0.156, "150 K": 0.162, "200 K": 0.165, "250 K": 0.166, "300 K": 0.167, "400 K": 0.167, "500 K": 0.168, "600 K": 0.168}, "notes_on_the_results": {"cautions": ["In this cell, some interpolated modes away from Γ are imaginary, and are left out."]}}, "notes_on_the_results": {"remarks": ["3 of the 6 melts showed Bragg peaks at first, and ended amorphous only when cooled again, faster."]}, "run_times": ["r²SCAN+rVV10 relaxation, perturbation theory and Allen–Feldman sums in our DFT code (100 atoms): 3,500 s on 16 vCPUs (AMD EPYC)."]}